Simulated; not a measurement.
{"material": "amorphous B₄₁Si₃₂P₂₇ oxide", "family": "silicate glasses and oxynitrides", "design": {"base": "B", "second": "Si", "second_percent": 32, "third": "P", "third_percent": 27, "fourth": null, "fourth_percent": 0, "nitrogen": 0}, "nominal_atomic_percent": {"B": 13.99, "O": 65.87, "P": 9.22, "Si": 10.92}, "method": "One cell of this glass, which learned potentials quenched from the melt and DFT then relaxed. One cell's values scatter about the glass's. Springs kept the hot anions from pairing. So fast a quench leaves more disorder than a real glass has, and the composition may really crystallise or unmix. VASP then calculated the cells in r²SCAN+rVV10 at one k-point, without spin. A cell counts as relaxed if no force is over 0.15 eV/Å. A learned potential proposes how the ions follow a strain or a field, and directions in which it slides are pinned. That can leave one cell's modulus a fifth too high. The moduli are Voigt's averages, an upper bound. Neighbours are counted within 1.32 times the cation's usual distance to its three nearest anions, and their means are over the cations. The mean bond length averages each kind of bond's median. The formation energy is from the elements' crystals and molecules, whose runs had their own cutoff and k-meshes, with no correction. The electrons' responses are plain r²SCAN's. The spectrum is of independent electrons on a finer mesh, with the empty bands raised by HSE06's shift. Tauc's line is fitted where α is 30,000 to 200,000 per cm, and no gap is given where it ends well below the cells' lowest transitions. The index is at 633 nm, from ε∞ in a finite field, with that spectrum's dispersion.", "check_against_measurements": {"summary": "Against measurements on dense films and bulk glasses of oxides and oxynitrides, this method's mean error, and its root-mean-square error in a change, were: density 1% low and 5% (45 cases); Young's modulus 18% low and 21% (29 cases); index 1% high and 3% (34 cases); dielectric constant κ 3% low and 37% (76 cases); Tauc gap 13% low and 23% (31 cases, and 1 with no value). Over amorphous materials of all sorts, they were 1% high and 2% for 50 bond lengths, and 1% high and 13% for 53 coordination numbers. No formation energy or thermal conductivity was compared.", "properties": {"density": {"bar": "met", "least_change_taken_as_resolved": "12%"}, "Young's modulus": {"bar": "missed, with an error in a change of 21% (23% among films), against a bar of 11% and 64% for predicting no change", "least_change_taken_as_resolved": "26%"}, "refractive index": {"bar": "missed, with an error in a change of 4.1% among films, against a bar of 3.5% and 19% for predicting no change", "least_change_taken_as_resolved": "7%"}, "dielectric constant κ": {"bar": "missed, with an error in a change of 37% (45% among films), against a bar of 15% and 90% for predicting no change", "least_change_taken_as_resolved": "57%"}, "Tauc gap": {"bar": "missed, with an error in a change of 23%, against a bar of 9% and 39% for predicting no change", "least_change_taken_as_resolved": "26%"}, "mean bond length": {"bar": "missed, with an error in a change of 2.7% among films, against a bar of 2% and 22% for predicting no change", "least_change_taken_as_resolved": "4%"}, "mean coordination number": {"bar": "missed, with an error in a change of 13% (15% among films), against a bar of 10% and 69% for predicting no change", "least_change_taken_as_resolved": "17%"}}}, "atoms_in_the_cell": {"B": 14, "O": 68, "P": 10, "Si": 11}, "density_g_per_cm3": 2.189, "youngs_modulus_gpa": 41.727, "mean_coordination": 3.686, "mean_bond_length_angstrom": 1.515, "formation_energy_ev_per_atom": -2.554, "static_dielectric_constant": 3.946, "refractive_index": 1.479, "tauc_gap_ev": 7.838, "bulk_modulus_gpa": 28.725, "shear_modulus_gpa": 16.586, "electronic_dielectric_constant": 2.165, "hse06_gap_between_levels_at_gamma_ev": 6.719, "failures": [], "structure_from_the_learned_potential": {"cubic_cell_side_angstrom": 11.112, "positions_angstrom": {"B": [[3.539, 7.22, 8.656], [9.617, 7.416, 1.312], [9.48, 5.459, 2.843], [9.402, 7.414, 4.375], [2.602, 8.169, 2.411], [10.74, 1.827, 6.224], [2.82, 5.727, 4.775], [4.99, 1.683, 3.39], [10.463, 3.669, 4.407], [10.617, 1.463, 8.653], [2.85, 8.575, 6.602], [3.53, 5.561, 6.969], [6.632, 11.037, 3.373], [1.151, 3.457, 1.207]], "O": [[8.464, 2.273, 1.36], [8.012, 4.027, 8.111], [5.206, 8.019, 0.901], [6.062, 3.221, 9.456], [2.038, 4.089, 2.022], [2.976, 0.386, 5.125], [8.363, 8.386, 4.227], [3.933, 5.998, 8.178], [1.742, 8.49, 5.827], [3.903, 9.396, 6.135], [10.167, 8.062, 0.217], [10.884, 0.205, 9.111], [1.795, 2.571, 4.185], [10.344, 7.514, 8.924], [0.358, 10.772, 0.667], [4.718, 5.55, 1.751], [3.01, 4.286, 6.869], [4.151, 3.78, 0.011], [7.189, 1.606, 6.462], [9.169, 6.157, 7.23], [2.905, 8.12, 7.876], [0.578, 6.119, 7.206], [10.467, 4.323, 3.332], [0.295, 0.877, 5.515], [8.205, 4.202, 10.726], [10.387, 3.043, 5.502], [6.266, 3.632, 1.337], [10.594, 7.91, 4.755], [7.034, 5.475, 6.111], [3.788, 7.441, 9.964], [4.153, 9.966, 10.537], [4.064, 2.51, 2.805], [10.779, 2.492, 9.547], [8.384, 4.793, 2.239], [5.352, 2.001, 4.706], [2.656, 11.004, 7.603], [8.407, 8.027, 1.748], [1.075, 6.664, 10.463], [0.453, 4.164, 0.267], [1.304, 0.19, 3.184], [4.938, 0.506, 6.666], [6.426, 7.209, 3.046], [1.704, 4.14, 9.071], [7.89, 0.626, 3.178], [1.002, 2.11, 1.285], [3.517, 6.307, 5.84], [2.214, 0.349, 10.109], [3.395, 4.677, 4.155], [2.658, 8.467, 1.078], [6.726, 9.64, 2.778], [1.496, 2.393, 7.245], [3.177, 0.252, 1.322], [5.559, 0.649, 2.749], [1.484, 8.387, 3.137], [10.156, 6.343, 1.886], [4.537, 1.238, 10.491], [6.413, 10.866, 4.807], [0.83, 9.115, 9.911], [10.137, 0.946, 2.489], [3.717, 7.577, 3.031], [9.112, 6.163, 4.025], [10.36, 5.054, 9.123], [1.586, 6.193, 4.454], [8.533, 10.928, 0.811], [6.018, 5.413, 10.724], [3.607, 2.702, 8.639], [10.126, 1.673, 7.403], [7.056, 5.998, 8.68]], "P": [[2.381, 3.334, 7.923], [5.287, 4.619, 0.662], [3.554, 10.899, 6.466], [8.7, 0.8, 1.872], [3.491, 0.197, 11.012], [7.74, 5.381, 7.378], [6.126, 1.01, 5.681], [10.507, 6.183, 8.055], [0.146, 7.761, 10.233], [7.494, 8.36, 2.954]], "Si": [[1.074, 7.733, 4.586], [1.58, 0.996, 4.545], [7.111, 4.514, 9.533], [4.62, 2.731, 9.885], [0.753, 10.717, 10.222], [5.03, 7.116, 2.209], [2.837, 3.44, 3.282], [7.93, 3.754, 1.14], [3.915, 8.484, 0.038], [0.516, 0.698, 1.876], [0.24, 3.96, 9.808]]}}, "structure_relaxed_by_dft": {"cubic_cell_side_angstrom": 11.212, "positions_angstrom": {"B": [[3.151, 7.909, 8.698], [9.387, 7.228, 1.133], [9.479, 5.193, 2.679], [9.165, 7.088, 4.148], [2.376, 8.031, 2.366], [0.29, 2.403, 6.535], [2.885, 5.841, 4.927], [5.192, 1.628, 3.562], [10.839, 4.045, 4.553], [11.067, 1.756, 8.898], [2.258, 8.755, 6.574], [3.617, 6.072, 7.189], [6.613, 10.919, 3.329], [1.346, 3.704, 1.398]], "O": [[8.307, 1.689, 1.023], [8.154, 3.927, 8.073], [4.927, 7.763, 0.72], [6.088, 3.167, 9.293], [2.423, 4.154, 2.101], [3.093, 0.471, 5.098], [8.262, 8.193, 4.015], [3.83, 6.774, 8.326], [1.249, 8.524, 5.703], [3.385, 9.482, 6.142], [9.952, 7.915, 0.077], [11.201, 0.437, 9.225], [2.083, 2.745, 4.254], [10.485, 7.566, 8.92], [0.453, 0.093, 0.7], [4.848, 5.316, 1.686], [3.546, 4.676, 7.297], [4.307, 3.631, 11.122], [7.337, 0.973, 6.633], [9.388, 6.048, 7.347], [2.187, 8.426, 7.887], [0.675, 6.08, 7.334], [10.714, 4.595, 3.422], [0.585, 1.288, 5.726], [8.308, 3.823, 10.691], [10.909, 3.528, 5.695], [6.406, 3.409, 1.265], [10.411, 7.369, 4.596], [7.243, 5.57, 6.199], [3.452, 8.505, 9.868], [4.336, 10.294, 0.342], [4.444, 2.67, 3.078], [0.122, 2.644, 9.929], [8.796, 4.085, 2.119], [5.619, 1.755, 4.895], [2.655, 0.217, 7.596], [8.141, 7.782, 1.552], [1.06, 6.959, 10.596], [0.901, 4.48, 0.356], [1.28, 0.443, 3.251], [4.995, 0.092, 6.652], [6.186, 7.181, 2.956], [1.898, 4.435, 9.155], [7.885, 0.378, 3.137], [0.686, 2.562, 1.684], [3.455, 6.601, 5.959], [2.408, 11.113, 10.254], [3.61, 4.856, 4.347], [2.495, 8.664, 1.164], [6.646, 9.565, 2.621], [1.706, 3.039, 7.015], [3.062, 1.203, 1.1], [5.549, 0.552, 2.823], [1.234, 8.139, 3.08], [9.951, 6.142, 1.656], [4.627, 1.11, 10.318], [6.438, 10.631, 4.753], [0.39, 9.35, 10.189], [10.102, 1.005, 2.559], [3.472, 7.29, 2.859], [8.729, 5.914, 3.671], [10.597, 5.126, 9.338], [1.583, 6.093, 4.606], [8.936, 10.469, 1.095], [6.213, 5.221, 10.794], [3.525, 2.691, 8.692], [10.742, 2.208, 7.675], [7.279, 5.886, 8.795]], "P": [[2.593, 3.704, 7.996], [5.457, 4.416, 0.602], [3.471, 11.014, 6.468], [8.796, 0.462, 1.901], [3.553, 0.383, 11.212], [7.936, 5.342, 7.452], [6.252, 0.588, 5.762], [10.702, 6.177, 8.173], [11.181, 7.891, 10.333], [7.331, 8.236, 2.783]], "Si": [[0.795, 7.52, 4.533], [1.715, 1.21, 4.601], [7.257, 4.337, 9.531], [4.69, 2.644, 9.819], [0.779, 10.906, 10.404], [4.839, 6.915, 2.08], [3.173, 3.586, 3.424], [8.066, 3.279, 0.984], [3.784, 8.769, 0.173], [0.427, 1.018, 2.004], [0.528, 4.193, 10.053]]}}, "run_times": ["melt and quench on the learned potential PET-MAD-S 1.6 (with VASP's single points, to correct its pressure), 6 runs (97 to 103 atoms): 6,038 to 16,814 s each on 4 vCPUs (AMD EPYC).", "r²SCAN+rVV10 relaxation in VASP, 6 runs (97 to 103 atoms): 544 to 1,540 s each on 16 vCPUs (AMD EPYC, Intel Xeon).", "r²SCAN response to a field in VASP, 4 runs (97 to 103 atoms): 920 to 2,825 s each on 16 vCPUs (AMD EPYC, Intel Xeon).", "r²SCAN+rVV10 force constants in VASP, 4 runs (97 to 103 atoms): 469 to 687 s each on 16 vCPUs (AMD EPYC, Intel Xeon).", "r²SCAN+rVV10 elastic constants in VASP, 6 runs (97 to 103 atoms): 651 to 931 s each on 16 vCPUs (AMD EPYC, Intel Xeon).", "HSE06 levels in VASP, 4 runs (97 to 103 atoms): 109 to 173 s each on 16 vCPUs (AMD EPYC, Intel Xeon).", "r²SCAN optical spectrum in VASP, 4 runs (97 to 103 atoms): 466 to 997 s each on 16 vCPUs (AMD EPYC, Intel Xeon).", "r²SCAN response to a field in VASP (again, by damped steps, as the Born charges had missed their sum rule), 2 runs (102 to 103 atoms): 1,973 to 2,291 s each on 16 vCPUs (AMD EPYC)."]}